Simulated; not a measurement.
{"formula": "CsNi2S3", "space_group": "P-3m1", "property": "effective masses", "method": {"name": "r²SCAN without spin–orbit coupling or phonons, as the bare bands' conductivity masses, averaged over each edge's carriers at 300 K", "program": "The DFT code and BoltzTraP2 26.3.1"}, "notes": ["A carrier's mass is the harmonic mean over directions.", "The distance to the next band is the least at one k-point, among the states within 0.1 eV of the edge.", "Spin–orbit coupling splits a degenerate valence top, and can make the holes' density-of-states mass lighter.", "Values are capped at 50 mₑ. A heavier mass is only rough, and the interpolation's noise can make it far too light."], "caution": "Some of these results are doubtful; see the notes after them.", "values": {"electron_mass_mₑ": 0.79, "electron_masses_by_direction_mₑ": {"in the ab plane": 0.53, "along c": "over 50"}, "electron_density_of_states_mass_mₑ": 3.7, "effective_density_of_conduction_states_at_300_K_per_cm3": 1.8e+20, "conduction_bottom_at": "M", "distance_to_the_next_conduction_band_eV": 0.54, "hole_mass_mₑ": 17, "hole_masses_by_direction_mₑ": {"in the ab plane": 12, "along c": "over 50"}, "hole_density_of_states_mass_mₑ": 24, "effective_density_of_valence_states_at_300_K_per_cm3": 3e+21, "valence_top_at": "A", "distance_to_the_next_valence_band_eV": 0.0}, "structure": {"cell": {"a": 6.648, "c": 7.209}, "sites": [["Cs", "2d", "1/3", "2/3", 0.4067], ["Ni", "1a", 0, 0, 0], ["Ni", "3e", 0.5, 0, 0], ["S", "6i", 0.1712, 0.8288, 0.8454]], "relaxed_in": "r²SCAN", "starting_structure": "a calculated one from the Alexandria database"}, "ground_state": {"method": "r²SCAN", "program": "dft", "energy_above_hull_meV_per_atom": 17, "magnetic_order": "none"}, "notes_on_the_results": {"notes": ["Electrons, whose edge lies at M: 0.53 mₑ in the ab plane and 64 along c, with a harmonic mean of 0.79. Their density-of-states mass, with all bands and valleys, is 3.66 mₑ. At the edge's own wavevector, the next band lies 0.65 eV higher. Among the states within 0.1 eV of the edge, that vertical distance falls to about 0.54 eV.", "Holes, whose edge lies at A: 12.3 mₑ in the ab plane and 75 along c, with a harmonic mean of 17.0. Their density-of-states mass, with all bands and valleys, is 24.3 mₑ. Two bands meet at the edge, to within 5 meV.", "HSE06 puts the valence top at K, so the holes' masses may differ from these.", "The gap of these bands, 0.78 eV, is well under HSE06's with spin–orbit coupling, 1.30, but HSE06 can overstate the gaps of such compounds, so either may be the nearer.", "The remaining notes are on the crystal's structure and ground state.", "At its size, the gap in r²SCAN is typically 20 to 40% too narrow, by our tests, and can be under half the real one."], "on_the_method": {"known_error": "We have no test on bands as narrow as its holes', whose masses depend strongly on the functional, and whose real carriers often hop as small polarons."}}, "run_times": {"this_property": ["r²SCAN single point with band energies, 2 runs (12 atoms, 5×5×5 k-mesh): 12 s (bands at 1 k-point) and 46 s (bands at 31 k-points) on 4 vCPUs (Intel Xeon).", "r²SCAN single point with band energies, 4 runs (12 atoms, 5×5×5 k-mesh): from 17 s (bands at 261 k-points) to 31 s (bands at 320 k-points) on 16 vCPUs (Intel Xeon), summing to 94 s.", "BoltzTraP2, band interpolation and Boltzmann transport (12 atoms, 8 bands, 454 irreducible k-points): 5 s on 4 vCPUs (AMD EPYC).", "Together these used 29 vCPU-minutes."]}}